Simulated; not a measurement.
{"formula": "C15H15NO4", "space_group": "P-1", "property": "effective masses", "method": {"name": "r²SCAN+rVV10 without spin–orbit coupling or phonons, as the bare bands' conductivity masses, averaged over each edge's carriers at 300 K", "program": "The DFT code and BoltzTraP2 26.3.1", "known_error": "We have no test on crystals of molecules or on bands as narrow as its electrons', whose masses depend strongly on the functional, and whose real carriers often hop as small polarons."}, "notes": ["A carrier's mass is the harmonic mean over directions.", "The distance to the next band is the least at one k-point, among the states within 0.1 eV of the edge.", "Values are capped at 50 mₑ. A heavier mass is only rough, and the interpolation's noise can make it far too light.", "Coordinates of k are in the reciprocal axes of the conventional cell."], "caution": "The crystal's structure or ground state is in some doubt; see the notes after the results.", "structure": {"cell": {"a": 4.265, "b": 11.771, "c": 12.747, "alpha": 84.47, "beta": 82.96, "gamma": 86.13}, "sites": [["C", "2i", -0.0297, 0.2753, 0.3645], ["C", "2i", 0.0326, 0.8904, 0.7318], ["C", "2i", 0.009, 0.0602, 0.824], ["C", "2i", 0.1218, 0.7745, 0.7188], ["C", "2i", 0.1118, 0.9475, 0.8174], ["C", "2i", 0.1707, 0.8807, 0.251], ["C", "2i", 0.1525, 0.0508, 0.3448], ["C", "2i", 0.1638, 0.6141, 0.0543], ["C", "2i", 0.1507, 0.2097, 0.4359], ["C", "2i", 0.1916, 0.4225, 0.7909], ["C", "2i", 0.2538, 0.9343, 0.3342], ["C", "2i", 0.3065, 0.8864, 0.8972], ["C", "2i", 0.3379, 0.3747, 0.6923], ["C", "2i", 0.3508, 0.7101, -0.0013], ["C", "2i", 0.4487, 0.5689, 0.3742], ["H", "2i", 0.0946, 0.6355, 0.6249], ["H", "2i", -0.0093, 0.5919, 0.0047], ["H", "2i", 0.0676, 0.1054, 0.8888], ["H", "2i", 0.2486, 0.7922, 0.2437], ["H", "2i", 0.2582, 0.7244, 0.7748], ["H", "2i", 0.225, 0.2475, 0.5026], ["H", "2i", 0.3172, 0.5387, 0.0731], ["H", "2i", 0.2712, 0.2905, 0.6787], ["H", "2i", 0.3629, 0.9456, 0.9528], ["H", "2i", 0.336, 0.6056, 0.4451], ["H", "2i", 0.4885, 0.922, 0.4566], ["H", "2i", 0.381, 0.4856, 0.3579], ["H", "2i", 0.4885, 0.747, 0.0533], ["H", "2i", 0.5317, 0.8516, 0.8585], ["H", "2i", 0.5201, 0.6761, 0.9354], ["O", "2i", -0.0025, 0.3484, 0.8476], ["O", "2i", 0.1394, 0.7938, 0.9544], ["O", "2i", 0.2392, 0.5149, 0.8192], ["O", "2i", 0.4307, 0.8752, 0.4028], ["N", "2i", 0.2409, 0.1013, 0.4271]], "relaxed_in": "r²SCAN+rVV10", "starting_structure": "a measured one from the Crystallography Open Database"}, "values": {"electron_mass_mₑ": 3.0, "electron_masses_by_direction_mₑ": {"along a": 1.0, "at 7° from c": "over 50", "at 2° from the normal to the ac plane": "over 50"}, "electron_density_of_states_mass_mₑ": 4.5, "effective_density_of_conduction_states_at_300_K_per_cm3": 2.4e+20, "conduction_bottom_at": "Γ", "distance_to_the_next_conduction_band_eV": 0.31, "hole_mass_mₑ": 3.0, "hole_masses_by_direction_mₑ": {"along a": 1.0, "at 5° from the normal to the ab plane": "over 50", "normal to the ac plane": "over 50"}, "hole_density_of_states_mass_mₑ": 4.9, "effective_density_of_valence_states_at_300_K_per_cm3": 2.7e+20, "valence_top_at": "zone-boundary point k = (0.5, 0, 0)", "distance_to_the_next_valence_band_eV": 0.08}, "ground_state": {"method": "r²SCAN+rVV10", "program": "dft", "energy_above_hull_meV_per_atom": 225, "magnetic_order": "none"}, "notes_on_the_results": {"notes": ["Electrons, whose edge lies at Γ: 1.02 mₑ along a, 100 at 7° from c and 210 at 2° from the normal to the ac plane, with a harmonic mean of 3.01. Their density-of-states mass, with all bands and valleys, is 4.50 mₑ. At the edge's own wavevector, the next band lies 0.34 eV higher. Among the states within 0.1 eV of the edge, that vertical distance falls to about 0.31 eV.", "Holes, whose edge lies at the zone-boundary point k = (0.5, 0, 0): 1.00 mₑ along a, 180 at 5° from the normal to the ab plane and 3300 normal to the ac plane, with a harmonic mean of 2.98. Their density-of-states mass, with all bands and valleys, is 4.88 mₑ. At the edge's own wavevector, the next band lies 0.10 eV lower. Among the states within 0.1 eV of the edge, that vertical distance falls to about 0.08 eV.", "The remaining notes are on the crystal's structure and ground state.", "Its volume ends 9% smaller than in the measured structure from which it began. The calculation leaves out thermal and zero-point expansion.", "In our tests on crystals of molecules, so narrow a gap in r²SCAN+rVV10 was typically 25 to 40% narrower than HSE06's, which may itself be too narrow."]}, "run_times": {"this_property": ["r²SCAN+rVV10 single point with band energies, 5 runs (70 atoms, 16 k-points): from 22 s (bands at 50 k-points) to 2.1 min (bands at 320 k-points) on 16 vCPUs, summing to 4.4 min.", "BoltzTraP2, band interpolation and Boltzmann transport (70 atoms, 4 bands, 581 irreducible k-points): 4 s on 4 vCPUs (Intel Xeon).", "Together these used 71 vCPU-minutes."]}}